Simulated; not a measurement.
{"formula": "Ca3Mg2Ni7", "space_group": "R-3m", "property": "orbital make-up of the electronic states", "method": {"name": "r²SCAN, with Löwdin's projections of the states", "program": "our DFT code", "known_error": "In our tests on 61 crystals, our DFT code and VASP agreed within 0.05 eV on a centre and 1 point on a share nine times in ten, but another choice of orbitals often changes a share by 10 to 60% of itself, and typically moves a centre by 0.1 eV, or by 0.3 for an early metal's d and 0.7 for a metal's p."}, "notes": ["Our DFT code projects the states on free atoms' orbitals, made orthogonal by Löwdin's method, and our own script averages over energy, so counts and shares are approximate.", "A shell's centre is the mean energy of the middle 80% of its filled states, over all its element's atoms, and its marks are the means around their 10% and 90% points. Its count includes its share of the bonds, so a formally empty shell has one too.", "Energies are from the Fermi level, and states are counted down to −12 eV. A shell may have gaps between its marks, so its centre is a mean and needn't be a level. Weight in a distant band can pull a mark far out, and the centre too.", "Densities of states are of both spins, and are converged to about 5%, except beside narrow peaks and in dips. Those at the Fermi level are averaged over about 0.1 eV, so beside a steep edge they take in its tail.", "The rest of the states lies in shells that aren't named, such as most elements' outer s, or in no orbital, as between the atoms. Most metals' empty p shells aren't projected on, so their neighbours' counts and shares take in part of that weight.", "The empty d shell of Ca is projected on for the shares, and not for the counts.", "The d shell of Ca is wide enough to take in part of the neighbours' states, so its weight at the Fermi level can be too high."], "values": {"filled_shells": {"Ni 3d": {"electrons_per_atom": 9.0, "centre_eV": -1.56, "lower_mark_eV": -2.7, "upper_mark_eV": -0.6}}, "states_at_the_fermi_level_per_eV_per_atom": 0.72, "mean_states_per_eV_per_atom_in_ranges_from_the_fermi_level": {"−1.5 to 0 eV": 1.85, "−0.3 to 0 eV": 1.01, "0 to 0.3 eV": 0.57, "0 to 1.5 eV": 0.53}, "shares_at_the_fermi_level_percent": {"Ni 3d": 69, "Ca 3d": 8, "the rest": 23}, "states_at_the_fermi_level_per_eV_per_atom_of_its_element": {"Ca 3d": 0.23, "Ni 3d": 0.85}}, "structure": {"cell": {"a": 5.194, "c": 24.132}, "sites": [["Ca", "3a", 0, 0, 0], ["Ca", "6c", 0, 0, 0.1394], ["Mg", "6c", 0, 0, 0.3332], ["Ni", "3b", 0, 0, 0.5], ["Ni", "18h", 0.1652, 0.8348, 0.4195]], "relaxed_in": "r²SCAN", "starting_structure": "a calculated one from the Alexandria database"}, "ground_state": {"method": "r²SCAN", "program": "our DFT code", "energy_above_hull_meV_per_atom": 68, "magnetic_order": "none"}, "notes_on_the_results": {"notes": ["Within 1.5 eV of the Fermi level the density of states, per eV and atom and averaged over about 0.1 eV, is highest (3.18) at −0.85 eV. It stays above half of that from −2.33 to −0.63 eV, which reaches beyond those 1.5 eV. Within 1.5 eV of the Fermi level it is lowest (0.41) at +0.50 eV."]}, "run_times": {"this_property": ["Our DFT code, r²SCAN single point with density of states, 2 runs (12 atoms, 8×8×8 k-mesh, 15×15×15 k-mesh for the density of states): 27 to 47 s each on 16 vCPUs.", "Of these, the runs added for the analysis of the shells (methods run: r²SCAN) used 7.2 vCPU-minutes.", "Of these, the runs added for the analysis of the Fermi level (methods run: r²SCAN) used 13 vCPU-minutes.", "A calculation may also rest on runs that weren't added for it."]}}